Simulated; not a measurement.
{"formula": "Pt2Ge", "space_group": "P-62m", "property": "relaxed structure and ground state", "method": {"name": "revPBE", "program": "dft", "in_general": "The crystal is relaxed with density functional theory in a plane-wave PAW code, using revPBE, a GGA functional, with spin. DFT starts from a learned potential's guess (PET-MAD or PET-OMat) where that lies near the starting structure, and from the starting structure too where the guess goes far. A few collinear magnetic orders are tried wherever a moment survives, and the relaxation keeps the starting symmetry unless such an order lowers it. All this is at 0 K, for perfectly ordered crystals, without zero-point energy, spin–orbit coupling, a Hubbard U or long-range dispersion forces."}, "structure": {"cell": {"a": 6.84, "c": 3.569}, "sites": [["Pt", "3f", 0.3773, 0, 0], ["Pt", "3g", 0.7158, 0, 0.5], ["Ge", "1a", 0, 0, 0], ["Ge", "2d", "1/3", "2/3", 0.5]], "relaxed_in": "revPBE", "starting_structure": "a calculated one from the Materials Project", "before_relaxation": {"space_group": "P-62m", "cell": {"a": 6.744, "c": 3.541}, "sites": [["Pt", "3f", 0.3782, 0, 0], ["Pt", "3g", 0.7169, 0, 0.5], ["Ge", "1a", 0, 0, 0], ["Ge", "2d", "1/3", "2/3", 0.5]]}}, "values": {"volume_Å3_per_atom": 16.07, "density_g_per_cm3": 15.94, "formation_energy_eV_per_atom": -0.341, "band_gap_eV": 0.0, "magnetic_order": "none"}, "notes_on_the_results": {"notes": ["Relaxed Pt₂Ge: space group P-62m, 9 atoms in the primitive cell, 16.07 Å³ per atom, 15.94 g/cm³", "Neighbours: Pt1 has 5 Ge (1 at 2.58 and 4 at 2.79 Å) and 6 Pt (2 at 2.92 and 4 at 2.93 Å). Pt2 has 4 Ge (2 at 2.47 and 2 at 2.64 Å) and 6 Pt (2 at 2.92 and 4 at 2.93 Å). Ge1 has 9 Pt (3 at 2.58 and 6 at 2.64 Å) [tricapped trigonal prism]. Ge2 has 9 Pt (3 at 2.47 and 6 at 2.79 Å). The shortest Ge–Ge distance is 3.57 Å.", "Formation energy: −0.341 eV per atom, from fcc Pt (space group Fm-3m) and Ge (space group Fd-3m).", "Magnetism: no moments. No lower state came from starting with parallel spins.", "Band gap (revPBE): none, so it is a metal. Its electrons could fill whole bands, but these overlap the next by at least 1.29 eV. The density of states at the Fermi level, averaged over about 0.1 eV, is 0.21 per eV per atom."]}, "run_times": {"this_calculation": ["revPBE single point, 5 runs (9 atoms): from 12 s (250 k-points, light settings) to 28 s (896 k-points) on 4 vCPUs (Intel Xeon), summing to 90 s.", "revPBE relaxation (9 atoms, 396 k-points, 6 steps): 29 s on 4 vCPUs (Intel Xeon).", "revPBE single point with band energies (9 atoms, 396 k-points, bands at 148 k-points): 36 s on 4 vCPUs (Intel Xeon).", "Together these used 10 vCPU-minutes."]}}